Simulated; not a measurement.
{"formula": "BiAlRuO6", "space_group": "P4_2nm", "property": "a calculation that gave no result", "of": {"calculation": "magnetocrystalline anisotropy", "settings": {"functional": "r2SCAN", "self-consistent": false}}, "method": {"name": "magnetocrystalline anisotropy, for the crystal as relaxed in r²SCAN", "program": "dft"}, "notes": ["The remaining notes are on the crystal's structure and ground state.", "The magnetic orders were compared without spin–orbit coupling, which is strong on Ru, and can change which is lowest.", "r²SCAN can choose the wrong magnetic order, or give one to a crystal that really has none."], "caution": "The crystal's structure or ground state is in some doubt; see the notes after the results.", "structure": {"cell": {"a": 4.628, "c": 9.343}, "sites": [["Bi", "2a", 0, 0, 0], ["Al", "2a", 0, 0, 0.3321], ["Ru", "2a", 0, 0, 0.6661], ["O", "4c", 0.177, 0.177, 0.4933], ["O", "4c", 0.1995, 0.1995, 0.1801], ["O", "4c", 0.2031, 0.2031, 0.82]], "relaxed_in": "r²SCAN", "starting_structure": "a calculated one from the Alexandria database"}, "ground_state": {"method": "r²SCAN", "program": "dft", "energy_above_hull_meV_per_atom": 53, "magnetic_order": "antiferromagnetic"}, "notes_on_the_results": {"notes": ["The anisotropy is not settled, since the spins' response to spin–orbit coupling could not be solved in second variation. Self-consistent runs, which don't need that response, weren't made.", "The remaining notes are on the crystal's structure and ground state.", "The ground state's band edges weren't searched for again with spin–orbit coupling, so its gap with that may be too wide.", "Without a U, the gap in r²SCAN of a compound with moments on an open d shell can be several times too narrow."]}, "run_times": {"this_calculation": ["r²SCAN single point with force-theorem magnetic anisotropy, stopped by an error (36 atoms, 32 k-points, spin-polarised): 50 s on 16 vCPUs (AMD EPYC).", "r²SCAN single point (36 atoms, 32 k-points, spin-polarised): 48 s on 4 vCPUs (AMD EPYC).", "pymatgen, Ewald sums of magnetic dipoles: 1 s on 4 vCPUs (AMD EPYC).", "Together these used 17 vCPU-minutes."]}}